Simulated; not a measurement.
{"material": "amorphous Ba₀.₆Al₀.₄O₀.₇₃N₀.₃₁ on GaN", "family": "amorphous insulators on GaN and silicon carbide", "design": {"channel": "GaN", "host": "Ba", "guest": "Al", "share": 0.4, "nitrogen": 0.3}, "what": "one cell of amorphous Ba₀.₆Al₀.₄O₀.₇₃N₀.₃₁", "formula": "Al20Ba30N16O36", "method": "Quenched from the melt with the learned potential PET-MAD, which also gave the vibrations, and relaxed with its cell in r²SCAN (our DFT code). The gap with vibrations is from one snapshot, so its difference from the gap at rest is noisy. A gap is at Γ. It passes over one filled level for every 20 anions, and up to as many empty ones that are spread over fewer than ten atoms. The optical permittivity is from r²SCAN in VASP.", "check_against_measurements": {"summary": "Barriers for holes were compared with 18 photoemission values from three groups, mostly of simple oxides on GaN. A change of insulator within one group's values was 0.63 eV off, against 1.03 eV for predicting no change, but among the metal oxides alone it was hardly better than predicting no change. Barriers for electrons failed the same check (1.6 eV off, no better than no change), and oxynitrides, the interface's own dipole and the other properties are unchecked.", "properties": {"barrier for holes": {"bar": "missed, with an error in a change of 0.63 eV, where 0.5 was allowed and predicting no change gives 1.03", "least_change_taken_as_resolved": "0.65 eV"}}, "failed": {"barrier for electrons": "an error in a change of 1.63 eV, against a bar of 0.50 and 1.60 for predicting no change"}}, "known_limit": "Against 12 measured cases on GaN and SiC, ten of this method's conduction edges were within about 0.8 eV, as often high as low. MgO's was about 3 eV too low, and that of an oxide of Al and Ti 1.5 eV too high. So a change in the barrier for electrons between insulators was no better than predicting none.", "caveats": ["By our own rule, a cell is partly crystallised if its cations' strongest Bragg peak is over half a perfect crystal's. Glassy ones have 0.15 to 0.4 of it, and some lie between.", "The hybrid's gaps of these glasses can miss those of real films by about 2 eV either way. Silica's is 9.9 eV against a measured 8.9 (Afanas'ev and Stesmans, 2000), and MgO's barriers on GaN are 2.3 eV for holes and 0.1 for electrons, against a measured 1.2 and 2.8 (Supardan and colleagues, 2019)."], "quench_ps": 13.8, "partly_crystallised": false, "gap_ev": {"r2scan": 1.595, "hse06": 2.235, "dielectric_dependent_pbe0": 2.992, "dielectric_dependent_pbe0_with_vibrations": 2.997}, "cations": {"Al": {"anions_around": 4.0, "median_bond_angstrom": 1.837}, "Ba": {"anions_around": 4.967, "median_bond_angstrom": 2.7}}, "largest_force_left_ev_angstrom": 0.061, "structure_from_learned_potential": {"lattice_angstrom": [[12.649, 0.0, 0.0], [0.0, 12.649, 0.0], [0.0, 0.0, 12.649]], "sites_fractional": [["Al", 0.7513, 0.2478, 0.5295], ["Al", 0.9807, 0.7693, 0.1585], ["O", 0.6257, 0.1043, 0.9458], ["Ba", 0.7535, 0.6375, 0.1198], ["Ba", 0.0261, 0.2035, 0.6774], ["O", 0.1183, 0.0803, 0.8867], ["O", 0.7067, 0.048, 0.2638], ["Ba", 0.7388, 0.7642, 0.6589], ["O", 0.0859, 0.4975, 0.5126], ["Ba", 0.7574, 0.8696, 0.9726], ["Al", 0.2131, 0.4679, 0.5734], ["N", 0.0748, 0.5731, 0.8679], ["O", 0.584, 0.9086, 0.577], ["Ba", 0.4475, 0.8121, 0.7069], ["Ba", 0.1508, 0.9241, 0.6337], ["Al", 0.9168, 0.3125, 0.4585], ["Ba", 0.3397, 0.4395, 0.2666], ["Ba", 0.0729, 0.9286, 0.3365], ["O", 0.5838, 0.6406, 0.6997], ["N", 0.8618, 0.3151, 0.5954], ["Al", 0.1099, 0.3797, 0.4135], ["O", 0.3666, 0.9137, 0.0484], ["O", 0.8382, 0.6002, 0.6177], ["O", 0.0063, 0.7294, 0.2948], ["N", 0.7292, 0.0964, 0.5349], ["Ba", 0.2432, 0.2048, 0.5414], ["O", 0.6518, 0.4661, 0.0752], ["N", 0.4287, 0.2739, 0.6055], ["Al", 0.4462, 0.2197, 0.3171], ["O", 0.9922, 0.1821, 0.054], ["Ba", 0.0376, 0.7824, 0.8874], ["Ba", 0.9886, 0.2181, 0.2513], ["N", 0.3418, 0.036, 0.6392], ["Al", 0.522, 0.2729, 0.4948], ["Ba", 0.7859, 0.1152, 0.081], ["O", 0.2163, 0.8155, 0.7763], ["O", 0.8157, 0.3118, 0.0466], ["Ba", 0.7155, 0.4636, 0.687], ["N", 0.9716, 0.2681, 0.8605], ["Ba", 0.3051, 0.0117, 0.8445], ["Ba", 0.7716, 0.2087, 0.798], ["O", 0.5581, 0.0995, 0.7167], ["O", 0.2482, 0.6095, 0.2379], ["O", 0.6396, 0.3307, 0.5435], ["Al", 0.4251, 0.1499, 0.6899], ["Ba", 0.5104, 0.0322, 0.1252], ["N", 0.9716, 0.6533, 0.0724], ["N", 0.3783, 0.2258, 0.1849], ["O", 0.2206, 0.8711, 0.453], ["Ba", 0.0597, 0.5288, 0.2071], ["Al", 0.3569, 0.3386, 0.7277], ["Ba", 0.1789, 0.021, 0.0736], ["Al", 0.595, 0.0227, 0.8355], ["Ba", 0.6796, 0.3993, 0.2809], ["Ba", 0.1778, 0.3398, 0.8953], ["N", 0.2133, 0.3816, 0.6902], ["Al", 0.4733, 0.8364, 0.9842], ["O", 0.1657, 0.3196, 0.2839], ["N", 0.8018, 0.2414, 0.3868], ["Al", 0.9471, 0.3101, 0.997], ["O", 0.1541, 0.1027, 0.2475], ["O", 0.6787, 0.372, 0.8706], ["O", 0.7153, 0.9908, 0.7511], ["O", 0.02, 0.42, 0.04], ["Ba", 0.5458, 0.5731, 0.8919], ["O", 0.857, 0.8403, 0.1513], ["O", 0.5819, 0.8375, 0.0772], ["Al", 0.696, 0.1288, 0.3776], ["Ba", 0.4106, 0.9782, 0.4598], ["Al", 0.8622, 0.9717, 0.7757], ["Ba", 0.9868, 0.485, 0.7073], ["O", 0.0505, 0.2604, 0.4698], ["N", 0.9333, 0.0167, 0.6574], ["O", 0.4795, 0.3507, 0.3787], ["Ba", 0.9005, 0.596, 0.4311], ["N", 0.8768, 0.0422, 0.9032], ["N", 0.5195, 0.908, 0.8659], ["O", 0.3293, 0.1607, 0.3758], ["O", 0.2873, 0.5871, 0.5842], ["O", 0.2468, 0.4033, 0.4516], ["Al", 0.7447, 0.4167, 0.9841], ["Al", 0.9924, 0.1281, 0.9178], ["Al", 0.6415, 0.0225, 0.6275], ["Ba", 0.2568, 0.7279, 0.0828], ["N", 0.4248, 0.4512, 0.7937], ["O", 0.4137, 0.7133, 0.9487], ["O", 0.8394, 0.5128, 0.9444], ["O", 0.862, 0.8328, 0.8023], ["N", 0.3622, 0.2136, 0.8103], ["O", 0.7539, 0.5757, 0.3008], ["Al", 0.2515, 0.2008, 0.2634], ["Al", 0.9771, 0.5457, 0.973], ["N", 0.5544, 0.1597, 0.3953], ["O", 0.9715, 0.4063, 0.3616], ["Al", 0.8583, 0.0249, 0.5393], ["Ba", 0.2006, 0.6778, 0.4205], ["Ba", 0.4969, 0.2932, 0.9393], ["Ba", 0.262, 0.6095, 0.7944], ["Ba", 0.4698, 0.5082, 0.5938], ["Ba", 0.7546, 0.8644, 0.3134], ["O", 0.8904, 0.9518, 0.4294], ["O", 0.0892, 0.8547, 0.1234]]}, "structure_after_r2scan": {"lattice_angstrom": [[12.655, -0.026, 0.14], [-0.026, 12.488, 0.13], [0.14, 0.13, 12.653]], "sites_fractional": [["Al", 0.7521, 0.2476, 0.5248], ["Al", 0.9671, 0.781, 0.154], ["O", 0.6285, 0.0872, 0.9501], ["Ba", 0.737, 0.6399, 0.129], ["Ba", 0.0245, 0.2081, 0.6741], ["O", 0.1247, 0.0944, 0.8821], ["O", 0.7032, 0.0364, 0.2697], ["Ba", 0.7398, 0.7628, 0.6565], ["O", 0.0847, 0.4979, 0.5194], ["Ba", 0.7501, 0.8568, 0.9589], ["Al", 0.212, 0.4695, 0.5775], ["N", 0.0722, 0.5753, 0.8792], ["O", 0.5875, 0.9059, 0.5769], ["Ba", 0.4474, 0.808, 0.7024], ["Ba", 0.1519, 0.9232, 0.6337], ["Al", 0.9212, 0.3099, 0.4569], ["Ba", 0.3471, 0.4524, 0.2618], ["Ba", 0.0786, 0.9341, 0.3322], ["O", 0.5837, 0.6385, 0.6926], ["N", 0.8608, 0.313, 0.5923], ["Al", 0.1141, 0.385, 0.4143], ["O", 0.3699, 0.9092, 0.0475], ["O", 0.8378, 0.5961, 0.623], ["O", 0.9788, 0.7459, 0.2937], ["N", 0.7282, 0.0952, 0.5318], ["Ba", 0.2495, 0.2088, 0.5423], ["O", 0.6491, 0.4635, 0.082], ["N", 0.4351, 0.2742, 0.6066], ["Al", 0.4478, 0.225, 0.3128], ["O", 0.9922, 0.179, 0.0489], ["Ba", 0.0365, 0.787, 0.894], ["Ba", 0.9931, 0.2367, 0.2409], ["N", 0.3484, 0.0344, 0.6385], ["Al", 0.5236, 0.2751, 0.4899], ["Ba", 0.8016, 0.0877, 0.0886], ["O", 0.2177, 0.8176, 0.7826], ["O", 0.8072, 0.2989, 0.0431], ["Ba", 0.7093, 0.4568, 0.6847], ["N", 0.9688, 0.2731, 0.8586], ["Ba", 0.3076, 0.0019, 0.8448], ["Ba", 0.768, 0.2048, 0.808], ["O", 0.5607, 0.0949, 0.7203], ["O", 0.2394, 0.62, 0.2422], ["O", 0.6429, 0.3357, 0.5281], ["Al", 0.4301, 0.1481, 0.6917], ["Ba", 0.5204, 0.0141, 0.1344], ["N", 0.9546, 0.6601, 0.0744], ["N", 0.3816, 0.2421, 0.1823], ["O", 0.224, 0.8747, 0.4538], ["Ba", 0.0536, 0.5405, 0.2094], ["Al", 0.362, 0.3377, 0.7301], ["Ba", 0.1791, 0.0295, 0.0705], ["Al", 0.5968, 0.0136, 0.8365], ["Ba", 0.6775, 0.3919, 0.2876], ["Ba", 0.1801, 0.3195, 0.8956], ["N", 0.2182, 0.3782, 0.6926], ["Al", 0.473, 0.826, 0.9838], ["O", 0.1715, 0.3324, 0.2835], ["N", 0.8092, 0.2379, 0.3837], ["Al", 0.9398, 0.3099, 0.9956], ["O", 0.1559, 0.1152, 0.2392], ["O", 0.6719, 0.3713, 0.8759], ["O", 0.7192, 0.9862, 0.7504], ["O", 0.0051, 0.4184, 0.0533], ["Ba", 0.5474, 0.5708, 0.8885], ["O", 0.8496, 0.8611, 0.1404], ["O", 0.579, 0.8202, 0.0766], ["Al", 0.6969, 0.1236, 0.3776], ["Ba", 0.417, 0.981, 0.4593], ["Al", 0.8679, 0.9699, 0.7685], ["Ba", 0.9833, 0.485, 0.7226], ["O", 0.0553, 0.2611, 0.4681], ["N", 0.9368, 0.0203, 0.649], ["O", 0.4776, 0.3558, 0.377], ["Ba", 0.8943, 0.5915, 0.436], ["N", 0.8842, 0.0371, 0.8959], ["N", 0.5261, 0.8919, 0.8621], ["O", 0.3297, 0.1632, 0.3713], ["O", 0.2842, 0.592, 0.5886], ["O", 0.2492, 0.4111, 0.4536], ["Al", 0.7393, 0.4123, 0.9884], ["Al", 0.9938, 0.1297, 0.9126], ["Al", 0.6444, 0.0195, 0.6288], ["Ba", 0.2495, 0.7321, 0.0787], ["N", 0.4277, 0.4523, 0.7922], ["O", 0.4084, 0.7039, 0.9524], ["O", 0.8354, 0.5086, 0.9451], ["O", 0.8699, 0.8293, 0.793], ["N", 0.3663, 0.2093, 0.8128], ["O", 0.7417, 0.5803, 0.3122], ["Al", 0.2543, 0.2114, 0.2606], ["Al", 0.968, 0.5473, 0.9808], ["N", 0.5562, 0.1641, 0.3896], ["O", 0.9757, 0.4116, 0.3638], ["Al", 0.863, 0.0342, 0.532], ["Ba", 0.1982, 0.6797, 0.4269], ["Ba", 0.4946, 0.2847, 0.95], ["Ba", 0.2608, 0.6069, 0.8014], ["Ba", 0.4677, 0.5117, 0.5878], ["Ba", 0.7732, 0.855, 0.3227], ["O", 0.8997, 0.9666, 0.4209], ["O", 0.083, 0.8604, 0.1194]]}, "run_times": ["r²SCAN and HSE06 on the channel's crystal in our DFT code (4 atoms): 11 s on 16 vCPUs (Intel Xeon).", "melt, quench and vibrations of the glass with PET-MAD, 6 runs (102 atoms): 1,482 to 1,594 s each on 4 vCPUs (AMD EPYC).", "r²SCAN relaxation of the glass in our DFT code, 6 runs (102 atoms): 341 to 949 s each on 16 vCPUs (Intel Xeon).", "levels of the glass in our DFT code, once with HSE06 and twice with dielectric-dependent PBE0, 6 runs (102 atoms): 366 to 526 s each on 16 vCPUs (Intel Xeon).", "melt and quench of the insulator on the channel with PET-MAD, 10 runs (288 atoms): 949 to 1,962 s each on 16 vCPUs (AMD EPYC, Intel Xeon).", "r²SCAN relaxation of the stack in our DFT code, 10 runs (378 atoms): 636 to 1,596 s each on 16 vCPUs (Intel Xeon)."]}